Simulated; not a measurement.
{"formula": "Mg2CdBr6·12H2O", "space_group": "R-3", "property": "effective masses", "method": {"name": "r²SCAN+rVV10 without spin–orbit coupling or phonons, as the bare bands' conductivity masses, averaged over each edge's carriers at 300 K", "program": "The DFT code and BoltzTraP2 26.3.1"}, "notes": ["A carrier's mass is the harmonic mean over directions.", "The distance to the next band is the least at one k-point, among the states within 0.1 eV of the edge.", "A density-of-states mass gives the effective density of states at 300 K, and can lie under the conductivity mass where a band isn't parabolic.", "Coordinates of k are in the reciprocal axes of the conventional cell.", "The remaining notes are on the crystal's structure and ground state.", "In a crystal of molecules, the gap in r²SCAN+rVV10 was typically 35 to 45% narrower than by G₀W₀ in our tests."], "caution": "Some of these results are doubtful; see the notes after them.", "structure": {"cell": {"a": 10.227, "c": 17.784}, "sites": [["Mg", "6c", 0, 0, 0.323], ["Cd", "3a", 0, 0, 0], ["O", "18f", 0.0673, 0.1912, 0.3861], ["O", "18f", 0.07, 0.1874, 0.7437], ["H", "18f", -0.0022, 0.7799, 0.588], ["H", "18f", 0.0315, 0.1805, 0.7947], ["H", "18f", 0.0536, 0.5546, 0.4084], ["H", "18f", 0.0872, 0.8292, 0.4011], ["Br", "18f", 0.0757, 0.8273, 0.0926]], "relaxed_in": "r²SCAN+rVV10", "starting_structure": "a calculated one from the Materials Project"}, "values": {"electron_mass_mₑ": 0.54, "electron_masses_by_direction_mₑ": {"in the ab plane": 0.55, "along c": 0.51}, "electron_density_of_states_mass_mₑ": 0.52, "effective_density_of_conduction_states_at_300_K_per_cm3": 9.3e+18, "conduction_bottom_at": "Γ", "distance_to_the_next_conduction_band_eV": 1.63, "hole_mass_mₑ": 22, "hole_masses_by_direction_mₑ": {"in the ab plane": 23, "along c": 19}, "hole_density_of_states_mass_mₑ": 17, "effective_density_of_valence_states_at_300_K_per_cm3": 1.8e+21, "valence_top_at": "zone-boundary point k = (0.5, 0, 0.5)", "distance_to_the_next_valence_band_eV": 0.0}, "ground_state": {"method": "r²SCAN+rVV10", "program": "dft", "energy_above_hull_meV_per_atom": 0, "magnetic_order": "none"}, "notes_on_the_results": {"on_the_method": {"known_error": "We have no test on crystals of molecules or on bands as narrow as its holes', whose masses depend strongly on the functional, and whose real carriers often hop as small polarons."}}, "run_times": {"this_property": ["r²SCAN+rVV10 single point with band energies, 5 runs (45 atoms, 3×3×3 k-mesh): from 8 s (bands at 23 k-points) to 41 s (bands at 320 k-points) on 16 vCPUs (AMD EPYC), summing to 2.1 min.", "BoltzTraP2, band interpolation and Boltzmann transport (45 atoms, 9 bands, 213 irreducible k-points): 5 s on 4 vCPUs (AMD EPYC).", "Together these used 34 vCPU-minutes."]}}